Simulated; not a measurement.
{"material": "amorphous SiO₂/largely crystalline HfO₂ with an oxide layer of 50% P and 50% Tc", "family": "dipole layers between amorphous silica and largely crystalline hafnia", "design": {"dopant": "P", "codopant": "Tc", "share": 50}, "added_cations_1e14_per_cm2": {"P": 3.63, "Tc": 3.63}, "method": "Learned potentials made this structure. NEP89 quenched the two films, and PET-MAD relaxed them, and then, with every mass set to 25 u, melted the middle of the stack at 5000 K, held it at 3200 K for 4.5 ps, cooled it to 1400 K in 9 ps and then to 100 K, and relaxed it. r²SCAN at 500 eV (PAW, Γ point, dipole correction) then relaxed it for up to 12 steps, towards 0.12 eV/Å. Atoms tagged 0 stayed where the potentials put them, and those tagged 2 moved as one body. The undoped stacks' and crystalline oxides' values were calculated beforehand in the DFT code, with the same PAW files. A threshold shift is the vacuum step of a blank, which is the same stack with a layer of HfO₂, less this stack's. In trials with P alone, no chain of bonds joined the silica to the hafnia in 3 of 16 cells. The shift of such a cell is that of two separate faces with the oxide between them, and not of a bonded gate stack. In trials with Tc alone, no chain of bonds joined the silica to the hafnia in 8 of 11 cells. The shift of such a cell is that of two separate faces with the oxide between them, and not of a bonded gate stack.", "check_against_measurements": "This method missed its check: for six elements, differences between mean shifts were 0.32 V off, where 0.25 was allowed and predicting no change gives 0.44. That supports a large change's direction, and not its size. The other quantities are unchecked. No measured shift was compared for P. No measured shift was compared for Tc.", "limits": "There is no silicon channel, gate metal or fixed charge, and the layer was put at the interface by hand. The potentials have no explicit long-range electrostatics. PET-MAD's energies favour large dipoles more than r²SCAN's do, so it probably exaggerates differences between layers. The slab's free faces can set its gap. The melt's height is fixed by an assumed volume for each oxide, which the added thickness mostly repeats.", "note": "This is one small glass. Its step scatters from glass to glass by 0.6 to 1.2 V, depending on the layer, so only the mean of many is a prediction. A state's shares are as the DFT code divides it among the atoms, and another division would give other shares.", "zero_of_the_shifts": "The blank only adds HfO₂ to HfO₂, which should shift nothing, yet its vacuum step lies 0.26 ± 0.05 V from that of the stack with no layer, for an unknown cause. So the zero of these shifts is unsure by about that much, and those from the blank were mostly more negative than the measured ones.", "r2SCAN": {"vacuum_step_hafnia_less_silica_eV": -1.014, "slab_gap_eV": 0.399, "highest_filled_state_shares": {"Si": 0.0, "O": 0.41, "Hf": 0.01, "Tc": 0.58, "P": 0.0}, "lowest_empty_state_shares": {"Si": 0.0, "O": 0.48, "Hf": 0.02, "Tc": 0.49, "P": 0.0}, "threshold_shift_V": -0.961, "largest_force_left_eV_per_angstrom": 0.116, "dopants": {"P": {"effective_coordination_number": 3.93, "oxygen_bond_angstrom": 1.535, "share_of_its_oxygens_on_Si": 0.07, "share_of_its_oxygens_on_Hf": 0.67}, "Tc": {"effective_coordination_number": 3.89, "oxygen_bond_angstrom": 1.752, "share_of_its_oxygens_on_Si": 0.07, "share_of_its_oxygens_on_Hf": 0.33}}, "Si_O_Si_bridges": 46, "oxygens_on_one_Si": 4, "O_O_bonds": 1}, "structure_from_the_learned_potentials": {"cell_angstrom": [10.5, 10.5, 32.0], "elements": "Si Si O O O Si O Si Si O O Si O O Si O O O O O O Si O O Si Si Si Si O O O Si O O O O Si O Si O O O O O Si O O O Si O O Si O Si O O Si O O O Si O Si O O O O O Si O Si O O O O Hf O Hf O Hf O O Hf O Hf Hf O O Hf O O O Hf O Hf O Hf O O O Hf O Hf O Hf Hf O Hf O O O O O O O O O O O O Hf O O O O Hf Hf O O Hf O O O Hf Hf Hf O Hf O O Hf O O O O Tc O P O O O Tc O P O O O O O O P P O O O O Tc O O O Tc O O O O O", "tags": "01101100010001111011011010111101100111011111110010010011101000001100010021211111222212222112121221111122111221211121212122121212122221222111221111111111111111111111111111111111", "positions_angstrom": [[5.265, 9.789, 6.531], [7.577, 5.742, 9.569], [0.732, 6.253, 13.7], [4.364, 3.748, 6.936], [8.589, 5.085, 10.685], [0.81, 4.716, 13.252], [2.082, 4.79, 7.586], [4.171, 7.804, 8.544], [0.012, 1.104, 7.258], [5.08, 7.847, 12.33], [4.382, 6.175, 8.263], [0.307, 8.926, 6.266], [2.952, 1.602, 7.741], [9.354, 1.615, 13.407], [9.074, 8.811, 11.566], [7.56, 3.527, 13.731], [6.573, 5.743, 12.781], [5.263, 8.869, 7.908], [9.599, 2.534, 10.935], [8.453, 7.448, 16.661], [6.665, 4.502, 9.056], [3.69, 8.35, 11.663], [1.724, 2.908, 9.494], [0.81, 10.486, 6.369], [9.904, 1.244, 11.913], [8.231, 9.89, 6.503], [1.147, 7.659, 13.056], [6.49, 7.142, 11.954], [2.281, 4.115, 13.558], [0.993, 0.878, 11.996], [0.596, 0.721, 8.756], [6.349, 4.138, 12.854], [10.19, 3.972, 14.145], [3.448, 6.298, 5.895], [4.139, 8.991, 5.605], [7.724, 8.179, 12.228], [2.604, 0.706, 11.79], [4.072, 4.02, 10.182], [2.056, 1.378, 9.074], [2.382, 7.453, 12.038], [9.302, 8.212, 10.09], [3.325, 9.833, 12.259], [9.058, 10.435, 11.472], [4.936, 3.767, 13.589], [9.893, 4.118, 10.583], [3.358, 2.015, 12.366], [1.498, 8.148, 5.475], [10.365, 4.466, 9.062], [8.961, 2.938, 14.229], [6.758, 9.815, 5.844], [2.825, 8.132, 7.686], [5.646, 3.573, 9.916], [8.307, 6.558, 8.355], [2.994, 7.885, 6.078], [3.92, 8.198, 10.076], [2.862, 0.598, 10.19], [3.561, 3.57, 12.736], [8.932, 0.849, 6.894], [9.082, 2.491, 18.863], [9.318, 9.075, 5.577], [3.603, 5.219, 7.156], [0.397, 2.699, 7.147], [4.455, 2.186, 7.542], [5.073, 0.924, 6.705], [3.747, 4.643, 11.454], [0.478, 4.6, 11.679], [5.297, 2.321, 8.941], [10.45, 8.149, 7.684], [1.056, 3.74, 8.256], [6.586, 6.762, 10.371], [9.045, 8.014, 8.514], [8.076, 9.159, 7.936], [2.073, 5.648, 26.465], [7.523, 6.018, 21.134], [9.069, 5.647, 26.462], [10.275, 6.096, 19.004], [4.011, 4.433, 17.655], [3.861, 5.946, 22.401], [0.965, 6.935, 17.569], [7.288, 0.547, 22.255], [9.062, 2.838, 26.521], [2.068, 0.397, 26.471], [0.32, 1.689, 26.099], [0.324, 0.435, 24.516], [9.216, 3.108, 21.288], [9.075, 9.526, 25.002], [9.074, 0.398, 26.473], [0.319, 3.162, 24.713], [3.821, 6.937, 26.098], [1.736, 8.558, 14.272], [5.22, 4.35, 22.769], [5.57, 8.087, 26.525], [1.981, 3.356, 21.048], [5.566, 0.397, 26.458], [4.012, 0.28, 22.377], [7.329, 0.43, 24.515], [2.072, 4.275, 24.994], [8.896, 9.749, 22.978], [2.124, 2.814, 18.96], [8.935, 0.119, 17.375], [4.372, 5.995, 19.099], [9.275, 7.053, 22.809], [9.066, 4.272, 24.996], [7.307, 5.684, 24.515], [0.282, 5.927, 22.402], [5.345, 3.142, 21.25], [1.993, 9.96, 22.772], [5.564, 4.277, 24.998], [2.073, 2.839, 26.522], [5.455, 7.005, 22.645], [2.071, 8.089, 26.523], [3.627, 7.038, 20.563], [2.106, 7.102, 22.67], [3.41, 2.072, 21.569], [7.325, 8.408, 24.713], [0.05, 9.214, 21.095], [5.566, 5.645, 26.476], [0.783, 6.793, 20.53], [3.809, 0.428, 24.51], [3.664, 4.547, 20.55], [5.572, 9.519, 24.994], [5.563, 2.837, 26.522], [1.991, 4.454, 22.737], [3.822, 8.404, 24.705], [9.392, 4.347, 22.783], [3.816, 1.688, 26.091], [0.074, 0.318, 22.483], [3.818, 3.152, 24.697], [1.894, 8.779, 19.018], [7.32, 6.937, 26.099], [0.324, 8.408, 24.703], [0.325, 5.685, 24.51], [7.313, 3.157, 24.703], [2.152, 8.424, 21.071], [0.324, 6.941, 26.093], [2.072, 9.525, 24.996], [3.825, 5.681, 24.514], [7.358, 7.52, 22.622], [8.994, 1.641, 22.644], [5.825, 9.633, 22.857], [7.316, 1.691, 26.094], [9.076, 8.087, 26.525], [0.547, 1.934, 21.312], [6.028, 4.608, 19.695], [4.768, 2.192, 19.26], [9.855, 2.792, 17.35], [6.57, 0.271, 20.118], [1.247, 9.548, 15.365], [7.919, 8.694, 21.011], [0.662, 1.8, 17.136], [6.225, 6.866, 19.053], [8.478, 9.101, 16.321], [5.615, 1.596, 22.553], [9.219, 9.048, 20.256], [7.603, 9.517, 14.96], [2.118, 9.015, 16.605], [6.31, 3.386, 11.392], [1.523, 0.446, 15.061], [10.357, 8.388, 12.452], [7.312, 2.628, 21.018], [2.09, 7.965, 17.772], [7.086, 5.757, 19.71], [8.789, 2.677, 15.86], [3.421, 7.203, 17.745], [8.329, 5.397, 18.896], [9.009, 0.02, 19.84], [7.366, 0.394, 18.538], [10.474, 4.409, 17.534], [10.285, 9.143, 15.654], [9.406, 8.017, 19.162], [3.644, 2.77, 18.095], [0.156, 4.45, 20.435], [3.673, 9.681, 20.86], [6.703, 1.666, 17.688], [3.579, 1.758, 16.776], [6.954, 9.386, 17.66]]}, "structure_after_r2SCAN": {"cell_angstrom": [10.5, 10.5, 32.0], "elements": "Si Si O O O Si O Si Si O O Si O O Si O O O O O O Si O O Si Si Si Si O O O Si O O O O Si O Si O O O O O Si O O O Si O O Si O Si O O Si O O O Si O Si O O O O O Si O Si O O O O Hf O Hf O Hf O O Hf O Hf Hf O O Hf O O O Hf O Hf O Hf O O O Hf O Hf O Hf Hf O Hf O O O O O O O O O O O O Hf O O O O Hf Hf O O Hf O O O Hf Hf Hf O Hf O O Hf O O O O Tc O P O O O Tc O P O O O O O O P P O O O O Tc O O O Tc O O O O O", "tags": "01101100010001111011011010111101100111011111110010010011101000001100010021211111222212222112121221111122111221211121212122121212122221222111221111111111111111111111111111111111", "positions_angstrom": [[5.265, 9.789, 6.531], [7.596, 5.731, 9.572], [0.848, 6.301, 13.738], [4.364, 3.748, 6.936], [8.604, 5.074, 10.685], [0.868, 4.779, 13.236], [2.082, 4.79, 7.586], [4.171, 7.804, 8.544], [0.012, 1.104, 7.258], [5.237, 7.953, 12.307], [4.382, 6.175, 8.263], [0.307, 8.926, 6.266], [2.952, 1.602, 7.741], [9.441, 1.644, 13.47], [9.205, 8.821, 11.572], [7.621, 3.534, 13.688], [6.632, 5.765, 12.777], [5.263, 8.869, 7.908], [9.681, 2.569, 11.004], [8.366, 7.668, 16.681], [6.665, 4.502, 9.056], [3.808, 8.387, 11.682], [1.732, 2.909, 9.489], [0.81, 10.486, 6.369], [9.985, 1.272, 11.98], [8.231, 9.89, 6.503], [1.28, 7.709, 13.112], [6.611, 7.171, 11.96], [2.317, 4.118, 13.531], [1.078, 0.924, 12.041], [0.596, 0.721, 8.756], [6.4, 4.16, 12.85], [10.223, 4.049, 14.091], [3.448, 6.298, 5.895], [4.139, 8.991, 5.605], [7.891, 8.137, 12.257], [2.677, 0.74, 11.791], [4.083, 4.03, 10.18], [2.056, 1.378, 9.074], [2.562, 7.465, 12.164], [9.341, 8.244, 10.076], [3.415, 9.873, 12.246], [9.164, 10.447, 11.524], [4.983, 3.818, 13.589], [9.938, 4.145, 10.605], [3.46, 2.048, 12.323], [1.498, 8.148, 5.475], [10.365, 4.466, 9.062], [9.024, 2.993, 14.246], [6.758, 9.815, 5.844], [2.825, 8.132, 7.686], [5.654, 3.571, 9.916], [8.307, 6.558, 8.355], [2.994, 7.885, 6.078], [3.943, 8.193, 10.083], [2.874, 0.607, 10.184], [3.617, 3.597, 12.734], [8.932, 0.849, 6.894], [9.021, 2.567, 18.879], [9.318, 9.075, 5.577], [3.603, 5.219, 7.156], [0.397, 2.699, 7.147], [4.455, 2.186, 7.542], [5.073, 0.924, 6.705], [3.793, 4.67, 11.446], [0.527, 4.71, 11.657], [5.297, 2.321, 8.941], [10.45, 8.149, 7.684], [1.056, 3.74, 8.256], [6.648, 6.786, 10.376], [9.045, 8.014, 8.514], [8.076, 9.159, 7.936], [2.094, 5.809, 26.534], [7.618, 6.192, 21.202], [9.089, 5.809, 26.531], [10.333, 6.224, 19.056], [4.079, 4.705, 17.714], [3.9, 6.126, 22.481], [1.081, 7.034, 17.66], [7.287, 0.684, 22.284], [9.082, 2.999, 26.59], [2.088, 0.558, 26.54], [0.34, 1.85, 26.168], [0.344, 0.597, 24.585], [9.254, 3.289, 21.366], [9.096, 9.688, 25.071], [9.094, 0.56, 26.542], [0.34, 3.323, 24.782], [3.841, 7.098, 26.167], [1.78, 8.644, 14.336], [5.236, 4.519, 22.851], [5.591, 8.248, 26.594], [2.017, 3.532, 21.115], [5.587, 0.558, 26.527], [4.033, 0.473, 22.437], [7.349, 0.591, 24.584], [2.092, 4.436, 25.063], [8.896, 9.872, 23.035], [2.178, 3.068, 19.003], [8.952, 0.389, 17.335], [4.456, 6.257, 19.191], [9.309, 7.218, 22.909], [9.087, 4.434, 25.065], [7.327, 5.845, 24.584], [0.312, 6.099, 22.482], [5.384, 3.348, 21.314], [2.02, 10.128, 22.843], [5.584, 4.438, 25.067], [2.094, 3.001, 26.591], [5.517, 7.159, 22.703], [2.091, 8.251, 26.593], [3.674, 7.245, 20.65], [2.133, 7.281, 22.749], [3.458, 2.249, 21.587], [7.346, 8.569, 24.782], [0.096, 9.337, 21.172], [5.586, 5.806, 26.545], [0.832, 6.916, 20.594], [3.829, 0.589, 24.579], [3.701, 4.764, 20.628], [5.592, 9.68, 25.064], [5.584, 2.999, 26.591], [2.019, 4.616, 22.812], [3.842, 8.565, 24.774], [9.441, 4.506, 22.866], [3.836, 1.849, 26.16], [0.088, 0.457, 22.538], [3.838, 3.313, 24.766], [1.914, 8.945, 19.088], [7.34, 7.098, 26.169], [0.344, 8.569, 24.772], [0.346, 5.846, 24.58], [7.334, 3.319, 24.772], [2.182, 8.603, 21.146], [0.344, 7.102, 26.162], [2.093, 9.687, 25.065], [3.846, 5.842, 24.583], [7.416, 7.731, 22.672], [9.001, 1.761, 22.637], [5.853, 9.792, 22.918], [7.337, 1.852, 26.163], [9.096, 8.248, 26.594], [0.622, 2.099, 21.435], [6.058, 4.847, 19.774], [4.818, 2.443, 19.274], [9.899, 2.857, 17.403], [6.699, 0.56, 20.25], [1.245, 9.651, 15.404], [7.988, 8.839, 21.018], [0.724, 1.865, 17.341], [6.314, 7.1, 19.158], [8.469, 9.324, 16.374], [5.654, 1.776, 22.588], [9.29, 9.194, 20.277], [7.606, 9.811, 15.024], [2.11, 9.158, 16.664], [6.318, 3.402, 11.388], [1.509, 0.545, 15.078], [10.538, 8.406, 12.38], [7.348, 2.98, 21.093], [2.146, 8.132, 17.847], [7.156, 5.958, 19.783], [8.857, 2.83, 15.876], [3.52, 7.45, 17.825], [8.37, 5.567, 18.944], [9.141, 0.148, 19.84], [7.461, 0.702, 18.604], [10.508, 4.489, 17.602], [10.288, 9.223, 15.665], [9.511, 8.158, 19.19], [3.693, 3.052, 18.142], [0.192, 4.586, 20.487], [3.705, 9.86, 20.935], [6.696, 1.846, 17.663], [3.615, 2.067, 16.807], [7.083, 9.628, 17.788]]}, "run_times": ["melt and quench of 2 cells with the learned potential PET-MAD, 64 runs (176 atoms): 3,109 to 8,227 s each on 4 vCPUs (AMD EPYC, Intel Xeon).", "r²SCAN relaxation, 126 runs (176 atoms): 161 to 2,006 s each on 16 vCPUs (AMD EPYC, Intel Xeon).", "HSE06 single point, 3 runs (176 atoms): 823 to 1,023 s each on 16 vCPUs (AMD EPYC)."]}